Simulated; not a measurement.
{"formula": "La2W2O9", "space_group": "P-1", "property": "point defect", "of": {"defect": "Zr on La's site", "site": ["La", "2i", 0.3427, 0.8486, 0.742]}, "method": {"name": "r²SCAN supercell at one k-point, searched from several starting structures in PBEsol, corrected for its size, and set against HSE06's band edges", "program": "VASP 6.6.1, with our DFT code for the band edges and the permittivity, and pydefect 0.10.1 for the correction", "known_error": "Twenty donors' levels were 0.15 eV from measured ones on average, but the seven deeper than 0.1 eV were 0.4 off and the worst 1.4; formation energies were 0.5 eV off for Schottky and Frenkel pairs, nearly all in halides, and a like calculation of neutral oxygen vacancies was 0.8 eV off."}, "notes": ["Charges from +1 to −1 were calculated, in a supercell of 78 atoms whose images lie 9.7 Å apart. There, at one mean-value k-point, away from Γ, VASP relaxed nine defect structures with PBEsol, and then, with r²SCAN, the best at each charge that the defect held. A relaxation stops, often at its first step in the second functional, once it is predicted to gain under 4 meV more in the first or 8 meV in the second, and that gain is counted. One that runs out of steps may have up to 50 meV left. The size correction (after Kumagai and Oba) uses a static permittivity of 15 to 39 by axis. Of two sites it is on the one that is lowest at a charge of +1, by 0.83 eV in PBEsol. Its other charges were started only there, and on another site its levels may differ.", "Places off the site weren't searched at a charge of +1, and so small an ion may lie lower at one. Only the nearest neighbours are listed, so longer bonds may be left out. In such a compound of W, HSE06's gap may be too wide as well as too narrow, and the levels' depths err with it. The edges' error also passes into the formation energies of charged states, and of those with a shallow or localised carrier.", "The remaining notes are on the crystal's structure and ground state.", "In a wide-gap oxide of Ti, V, Nb, Ta, Mo or W, the gap in r²SCAN is typically 0 to 15% below the measured edge of absorption, by our tests."], "caution": "Some of these results are doubtful; see the notes after them.", "structure": {"cell": {"a": 7.048, "b": 7.292, "c": 7.304, "alpha": 70.42, "beta": 83.41, "gamma": 84.98}, "sites": [["La", "2i", 0.124, 0.4123, 0.2708], ["La", "2i", 0.3427, 0.8486, 0.742], ["W", "2i", 0.2219, 0.9385, 0.2711], ["W", "2i", 0.3435, 0.3543, 0.7971], ["O", "2i", 0.0091, 0.0955, 0.2288], ["O", "2i", 0.1581, 0.7459, 0.4909], ["O", "2i", 0.1545, 0.354, 0.65], ["O", "2i", 0.1818, 0.5282, 0.9038], ["O", "2i", 0.2275, 0.8181, 0.0887], ["O", "2i", 0.3127, 0.0899, 0.4166], ["O", "2i", 0.3564, 0.1973, 0.0544], ["O", "2i", 0.4786, 0.4649, 0.292], ["O", "2i", 0.4873, 0.1542, 0.7233]], "relaxed_in": "r²SCAN", "starting_structure": "a measured one from the Crystallography Open Database"}, "values": {"host_band_gap_eV": 4.49, "stable_charges": [1, 0], "further_charges_may_be_stable": true, "transition_levels": [{"charges": "+1/0", "above_valence_band_eV": 3.6, "below_conduction_band_eV": 0.89, "kind": "electron localised at the defect"}], "formation_energy_with_fermi_level_at_valence_band_top_eV": {"+1": -2.09, "0": 1.51}, "formation_energy_with_fermi_level_in_mid_gap_eV": 0.16, "growth_for_these_energies": {"favours_the_defect": "most", "chemical_potentials_from_elements_at_0_K_eV": {"Zr": -4.98, "La": -5.6}, "in_equilibrium_with": ["solid WO₂ from the Materials Project", "solid W₁₈O₄₉ from the Materials Project", "solid ZrO₂ from the Materials Project"]}, "unpaired_electrons": {"+1": 0, "0": 1}, "capture_of_a_carrier": {"charge_before": 0, "captures": "hole", "zero_phonon_line_eV": 3.6, "relaxation_energy_eV": 0.92, "mean_phonon_energy_meV": 75, "huang_rhys_factor": 12.2, "classical_barrier_to_nonradiative_capture_eV": 1.94, "emission_peak_if_radiative_eV": 2.68, "emission_width_at_300_K_eV": 0.66}}, "ground_state": {"method": "r²SCAN", "program": "our DFT code", "energy_above_hull_meV_per_atom": 0, "magnetic_order": "none"}, "notes_on_the_results": {"notes": ["Aligned by the mean electrostatic potential, HSE06's valence-band top lies 0.69 eV below r²SCAN's, and its conduction-band bottom 0.41 eV above r²SCAN's, whose gap is 3.39 eV with the supercell's settings. These values leave out spin–orbit coupling, which narrows the ground state's gap by 0.02 eV. Unless it is said below, a deep level stays put while those edges move, so its depth changes by that edge's shift.", "At the level (+1/0) the electron is localised on a single W (one with 5 O neighbours). Its energy is taken from the orbital that it fills, in the distorted cell with that orbital empty, since r²SCAN would spread it out, and moves with the conduction-band bottom from r²SCAN to HSE06. It isn't known whether the defect can turn negative, since no starting structure put a second electron into the first one's distortion.", "At a charge of +1, it has 9 O at 2.19 to 2.64 Å, where La had 9 O at 2.46 to 2.69 Å. At a charge of 0 the defect has the localised electron. 69% of its orbital is on one W. The W's 5 bonds to O, of 1.80 to 2.02 Å, change by between −0.01 and +0.11 Å.", "At a charge of 0 the defect can capture a hole from the valence-band top, which frees 3.60 eV. The atoms then move, by 2.7 amu^½ Å in mass-weighted distance, and give 0.92 eV to phonons, so the emission peaks at 2.68 eV. Of that relaxation, 0.31 eV is the correction for the cell's size, mostly for the ions' polarisation beyond it. The motion and its forces are only those within the cell. By the forces that set off that motion, the phonons' mean energy is 75 meV, and so the Huang–Rhys factor is 12. That makes the band 0.62 eV wide at half its height in the cold, and 0.66 eV at 300 K. The two states' parabolas cross 1.9 eV up, which is the classical barrier to capture without light. Any error in HSE06's gap passes into these energies. Stiff modes rule the phonons' mean energy, so the Huang–Rhys factor is a lower bound. The hole is taken from its band's edge, though by this method it first traps itself in this crystal, by 0.83 eV, which would lower the zero-phonon line by as much. In our tests in GaN, this method's emission peaks were 0.15 to 0.9 eV too low.", "Where Zr has a partly filled d or f shell, its levels are less sure, since r²SCAN misplaces such a shell. At a charge of −1 the extra electrons spread widely from each of the search's usual starting structures that settled in PBEsol, whose conduction band lies too low. A DX centre isn't ruled out.", "By this method an electron also traps itself in the perfect crystal, by 0.61 eV, so no more than the rest of its depth binds it to the defect.", "O₂ is taken as no richer than at 1000 K and 1 bar, and all else is at 0 K. With the Fermi level less than 2.09 eV above the valence-band top its energy is below zero, so it would form until it had pushed the Fermi level back.", "Another form of this crystal is 4 meV per atom lower, so this one may be unstable to a distortion that this supercell can't hold."]}, "run_times": {"this_property": ["Our DFT code, r²SCAN single point (26 atoms, 36 k-points): 26 s on 4 vCPUs (Intel Xeon Platinum 8259CL).", "Our DFT code, HSE06 single point with band energies (26 atoms, 3×3×3 k-mesh, bands at 1 k-point): 2.2 min on 16 vCPUs (AMD EPYC).", "Our DFT code, r²SCAN single point with band energies (26 atoms, 60 k-points, bands at 4 k-points): 65 s on 4 vCPUs (Intel Xeon Platinum 8259CL).", "Our DFT code, r²SCAN DFPT Γ-point phonons, permittivity and Born charges with their ground state (26 atoms, 36 k-points, further k-points of its own for the field's response): 6 s on one H100 GPU.", "pydefect, finite-size charge corrections, 16 runs: 1 to 6 s each on 4 vCPUs (AMD EPYC), summing to 54 s.", "Its runs, timed or not, include those on the perfect crystal, and any on an element, but not those behind its hull of competing phases."]}}